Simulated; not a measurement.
{"formula": "Y3Ga5SnO14", "space_group": "P321", "property": "relaxed structure and formation energy", "method": {"name": "r²SCAN", "program": "dft", "known_error": "On oxides and halides in our tests, it missed measured formation enthalpies by 0.07 eV per atom and volumes by 1% on average. Its competing phases and elements may have used any of our builds. Put on one zero, their energies agreed within 0.13 meV per atom in nine of ten, but about one magnetic run in fifty ended in another state."}, "notes": ["A learned potential took the relaxation's first steps, and DFT finished it. No distortion of lower symmetry was looked for, except any that an order of spins or orbitals brings, so the crystal may be unstable against one.", "The values with spin–orbit coupling rest on a further run, with no atom moved. All the others leave it out.", "The hull is built from a list of measured and predicted phases of these elements, in the same method. Most of those were relaxed by a learned potential and then loosely by DFT, which in a few left the potential's cell as it was.", "In our tests the cohesive energies of 22 transition metals missed by 0.4 eV per atom on average, and a compound carries its elements' errors in proportion.", "A label such as Ga1 counts that element's sites, in the structure's order.", "Our list of phases has no other structure of this formula, so none was compared.", "The gap in r²SCAN is typically 20 to 30% too narrow, by our tests."], "structure": {"cell": {"a": 7.997, "c": 5.099}, "sites": [["Y", "3e", 0.4266, 0, 0], ["Ga", "2d", "1/3", "2/3", 0.4647], ["Ga", "3f", 0.7554, 0, 0.5], ["Sn", "1a", 0, 0, 0], ["O", "2d", "1/3", "2/3", 0.8188], ["O", "6g", 0.0721, 0.2303, 0.7535], ["O", "6g", 0.1334, 0.6714, 0.2889]], "relaxed_in": "r²SCAN", "before_relaxation": {"source": "a guess, made by putting other elements into another crystal's structure, and relaxing or resizing it with learned potentials", "space_group": "P321", "cell": {"a": 8.02, "c": 5.077}, "sites": [["Y", "3e", 0.4255, 0, 0], ["Ga", "2d", "1/3", "2/3", 0.4643], ["Ga", "3f", 0.7551, 0, 0.5], ["Sn", "1a", 0, 0, 0], ["O", "2d", "1/3", "2/3", 0.8196], ["O", "6g", 0.0725, 0.2304, 0.7536], ["O", "6g", 0.1341, 0.6725, 0.2878]]}}, "values": {"formation_energy_eV_per_atom": -2.632, "energy_above_hull_meV_per_atom": 64, "cohesive_energy_eV_per_atom": 5.66, "band_gap_eV": 4.03, "gap_is_direct": false, "least_direct_gap_eV": 4.05, "density_g_per_cm3": 5.63, "volume_Å3_per_atom": 12.28, "magnetic_order": "none", "formation_energy_with_spin_orbit_eV_per_atom": -2.631, "band_gap_with_spin_orbit_eV": 4.02, "least_direct_gap_with_spin_orbit_eV": 4.04, "dimensions_of_bonding": 3, "is_polar": false, "nearest_neighbours_Å": {"Ga–O": 1.81, "Sn–O": 2.06, "Y–O": 2.25}, "neighbours": {"Y": "8 O (6 at 2.25 to 2.56 and 2 at 2.90 Å)", "Ga1": "4 O (1 at 1.81 and 3 at 1.85 Å) [GaO₄ tetrahedron, angles 98 to 119°]", "Ga2": "6 O (2 at 1.85, 2 at 1.86 and 2 at 2.61 Å)", "Sn": "6 O at 2.06 Å", "O1": "1 Ga at 1.81 Å and 3 Y at 2.56 Å", "O2": "2 Ga at 1.85 and 2.61 Å, 1 Sn at 2.06 Å and 1 Y at 2.30 Å", "O3": "2 Ga at 1.85 and 1.86 Å (113° apart) and 2 Y at 2.25 and 2.90 Å"}, "shortest_distances_of_other_pairs_Å": {"Ga–Ga": 3.09, "Ga–Sn": 3.21, "Y–Ga": 3.36, "Y–Sn": 3.41}, "lowest_mixture_of_other_formulas": [{"formula": "Y3Ga5O12", "space_group": "Ia-3d", "share_of_atoms": 0.87, "formation_energy_eV_per_atom": -2.82, "structure_is_from": "the Materials Project"}, {"formula": "SnO2", "space_group": "P4_2/mnm", "share_of_atoms": 0.13, "formation_energy_eV_per_atom": -1.869, "structure_is_from": "the Materials Project"}], "energy_above_that_mixture_meV_per_atom": 64}, "notes_on_the_results": {"notes": ["Through its 8 O, Y shares edges with 4 Y, 4 Ga and 1 Sn, and corners with 6 Ga. Through its 4 O, Ga1 shares edges with 3 Y, and corners with 3 Y and 3 Ga (Ga–O–Ga 113°). Through its 6 O, Ga2 shares edges with 2 Y, 2 Ga and 2 Sn, and corners with 4 Y and 2 Ga (Ga–O–Ga 113°). Through its 6 O, Sn shares edges with 3 Y and 6 Ga.", "The formation energy is relative to hcp Y (ferromagnetic in r²SCAN, unlike the real metal; the moments lower that metal by about 40 meV per Y atom), α-Ga, grey Sn and O₂ molecules.", "The relaxed crystal is itself among the listed phases, one built by analogy with a form of La₃Ga₅SnO₁₄.", "No moments survive from a start with parallel spins.", "The band gap is indirect, from a point near k = (0, 0, 0.2) to Γ. At their nearest, the two edges' k-points lie 0.25 Å⁻¹ apart. The least direct gap lies at Γ. Here k is in the reciprocal axes of the conventional cell."]}, "run_times": {"relaxation_and_ground_state": ["The learned potential PET-MAD, first guess at the structure, which DFT may not use (23 atoms): 12 s on 4 vCPUs (AMD EPYC).", "r²SCAN single point, 3 runs (23 atoms): from 14 s (36 k-points) to 27 s (180 k-points) on 4 vCPUs (AMD EPYC), summing to 64 s.", "r²SCAN relaxation (23 atoms, 36 k-points, 4 steps): 17 s on 4 vCPUs (AMD EPYC).", "r²SCAN single point with band energies (23 atoms, 36 k-points, bands at 55 k-points): 13 s on 16 vCPUs (AMD EPYC).", "r²SCAN single point with band energies (23 atoms, 36 k-points, bands at 25 k-points): 23 s on 4 vCPUs (AMD EPYC).", "r²SCAN+SOC single point with band energies (23 atoms, 36 k-points, bands at 11 k-points): 21 s on 16 vCPUs (AMD EPYC).", "Together these used 17 vCPU-minutes."]}}